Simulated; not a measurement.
{"formula": "C13H12N4O", "space_group": "P-1", "property": "spin–orbit splittings at the band edges", "method": {"name": "r²SCAN with spin–orbit coupling", "program": "dft", "known_error": "In our tests on 11 semiconductors with no atom heavier than tellurium, r²SCAN's split-off energies were typically 5% under the measured ones (in Carrier and Wei, arXiv:cond-mat/0403409), while its gaps are usually too narrow, and its spin splittings have had only one test against measurement (Sakano et al., arXiv:1205.3005)."}, "notes": ["The bands, and so the gap, were made self-consistent with spin–orbit coupling, with no atom moved.", "The crystal has an inversion, which with time reversal keeps every level twofold, so no band's spins are split.", "Coordinates of k are in the reciprocal axes of the conventional cell.", "The remaining notes are on the crystal's structure and ground state.", "In a crystal of molecules, the gap in r²SCAN+rVV10 was typically 35 to 45% narrower than by G₀W₀ in our tests."], "structure": {"cell": {"a": 7.047, "b": 7.467, "c": 11.097, "alpha": 74.8, "beta": 84.12, "gamma": 85.38}, "sites": [["C", "2i", 0.03, 0.2427, 0.1665], ["C", "2i", 0.1356, 0.6714, 0.2398], ["C", "2i", 0.1449, 0.5072, 0.1853], ["C", "2i", 0.1547, 0.8037, 0.4169], ["C", "2i", 0.1451, 0.2541, 0.0553], ["C", "2i", 0.2607, 0.451, 0.5428], ["C", "2i", 0.2598, 0.5193, 0.0737], ["C", "2i", 0.3221, 0.2713, 0.621], ["C", "2i", 0.3245, 0.1059, 0.5834], ["C", "2i", 0.3803, 0.2649, 0.7391], ["C", "2i", 0.3863, 0.9392, 0.6619], ["C", "2i", 0.444, 0.0978, 0.8166], ["C", "2i", 0.4476, 0.9345, 0.7782], ["H", "2i", 0.0581, 0.7779, 0.5024], ["H", "2i", 0.0644, 0.8705, 0.7984], ["H", "2i", 0.1028, 0.9239, 0.3474], ["H", "2i", 0.1407, 0.1506, 0.0031], ["H", "2i", 0.2445, 0.5644, 0.5885], ["H", "2i", 0.2972, 0.8268, 0.4383], ["H", "2i", 0.2788, 0.1115, 0.4921], ["H", "2i", 0.3522, 0.6342, 0.0373], ["H", "2i", 0.3744, 0.3913, 0.7706], ["H", "2i", 0.3886, 0.8111, 0.633], ["H", "2i", 0.492, 0.096, 0.9066], ["H", "2i", 0.4968, 0.8034, 0.8383], ["O", "2i", 0.1032, 0.8262, 0.1709], ["N", "2i", 0.0297, 0.3676, 0.233], ["N", "2i", 0.1657, 0.645, 0.3633], ["N", "2i", 0.2243, 0.4716, 0.4286], ["N", "2i", 0.2623, 0.392, 0.0089]], "relaxed_in": "r²SCAN+rVV10", "starting_structure": "a measured one from the Crystallography Open Database"}, "values": {"r²SCAN_gap_without_the_coupling_eV": 2.76, "r²SCAN_gap_with_the_coupling_eV": 2.76, "valence_top_at": "zone-boundary point k = (0.5, 0.5, 0.5)", "conduction_bottom_at": "zone-boundary point k = (0.5, 0.5, 0)", "valence_spin_splitting_meV": 0, "valence_spin_splitting_coefficient_α_eV_Å": 0, "conduction_spin_splitting_meV": 0, "conduction_spin_splitting_coefficient_α_eV_Å": 0}, "ground_state": {"method": "r²SCAN+rVV10", "program": "dft", "energy_above_hull_meV_per_atom": 264, "magnetic_order": "none"}, "notes_on_the_results": {"notes": ["Without the coupling, neither edge is a threefold level that lies clear of the other bands, so no split-off energy is given.", "The remaining notes are on the crystal's structure and ground state.", "Its volume ends 7% smaller than in the measured structure from which it began. The calculation leaves out thermal and zero-point expansion."]}, "run_times": {"this_property": ["r²SCAN single point, 2 runs (60 atoms): 25 s (18 k-points) and 29 s (80 k-points) on 16 vCPUs (Intel Xeon).", "r²SCAN single point with band energies, 3 runs (60 atoms, 18 k-points): from 9 s (bands at 15 k-points) to 25 s (bands at 108 k-points) on 16 vCPUs (Intel Xeon), summing to 57 s.", "r²SCAN+SOC single point with band energies (60 atoms, 18 k-points, with a search for the band edges over many further k-points): 36 s on 16 vCPUs (Intel Xeon).", "Together these used 39 vCPU-minutes."]}}